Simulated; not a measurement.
{"formula": "Ba4SrAu2", "space_group": "Ima2", "property": "magnetic ground state among collinear orders", "method": {"name": "r²SCAN", "program": "dft", "known_error": "On metals with no moment on V to Ni or in an f shell in our tests, it told rightly whether a magnet has a net moment or is an antiferromagnet in 4 of 7, gave moments to 7 of 18 that have no magnetic order, and made weak magnets' moments several times too large. Its competing phases and elements may have used any of our builds. Put on one zero, their energies agreed within 0.13 meV per atom in nine of ten, but about one magnetic run in fifty ended in another state."}, "notes": ["The moments are spins alone, and a site's is that within a sphere whose radius is about 0.4 of its atom's shortest bond.", "A label such as Ba1 counts that element's sites, in the structure's order.", "The values with spin–orbit coupling rest on a further run, with no atom moved and the spins started along c. All the others leave it out.", "The polarisation is averaged over about 0.1 eV.", "r²SCAN can give a metal moments that are too large, or that the real one lacks, and can choose the wrong order."], "caution": "Some of these results are doubtful; see the notes after them.", "structure": {"cell": {"a": 8.807, "b": 20.243, "c": 7.651}, "sites": [["Ba", "4b", 0.25, 0.0042, 0.0174], ["Ba", "4b", 0.25, 0.113, 0.5], ["Ba", "8c", 0.0105, 0.6922, 0.5235], ["Sr", "4b", 0.25, 0.5965, 1], ["Au", "4a", 0, 0, 0.3311], ["Au", "4b", 0.25, 0.2455, 0.7658]], "relaxed_in": "r²SCAN", "starting_structure": "a calculated one from the Alexandria database"}, "values": {"magnetic_order": "ferromagnetic", "kind_of_order_is_decided_in_this_method": false, "net_moment_μB_per_formula_unit": 0.47, "magnetisation_T": 0.016, "site_moments_μB": {"Ba1": 0.04, "Au1": 0.03}, "spin_polarisation_at_fermi_level_percent": 8, "with_spin_orbit": {"net_spin_moment_μB_per_formula_unit": 0.45}, "without_it_on_the_same_k_points": {"net_spin_moment_μB_per_formula_unit": 0.52}, "list_of_orders": [{"order": "parallel spins", "energy_meV_per_magnetic_atom": 0}, {"order": "no moments", "energy_meV_per_magnetic_atom": 66}]}, "ground_state": {"method": "r²SCAN", "program": "dft", "energy_above_hull_meV_per_atom": 58}, "notes_on_the_results": {"notes": ["A rougher run with slight opposed spins ended close enough in energy to parallel spins that those may not be the lowest, so the kind of order isn't decided.", "By their coarse meshes of k-points, the list's energies can be several meV off.", "This is the lowest state found from six collinear starts. The list's distances and energies, per magnetic atom, are from rougher runs with fewer k-points, on the structure relaxed from parallel spins. With the two compared states relaxed and with the full k-points, the best other state lies 54 meV per magnetic atom higher. Most of the moment lies outside the spheres of the atoms that count as magnetic, so these energies aren't couplings between those atoms' spins. One rougher run, whose opposed spins are slight within the atomic spheres, ended 8.1 meV per magnetic atom above parallel spins, and isn't counted among the other states. So parallel spins may lead by less or not at all. The atoms that count as magnetic here are half of the Au."]}}